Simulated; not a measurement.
{"formula": "Sc4PdGa3", "space_group": "P4/mmm", "property": "Bader charges", "method": {"name": "r²SCAN, with Bader's analysis of the density", "program": "our DFT code", "known_error": "In our tests on over 100 crystals, our DFT code's and VASP's mean charges of an element differed by 0.01 e in the median, and by about 0.3 e at most, in perchlorates, where our DFT code's match a calculation with all the electrons."}, "notes": ["Sites are numbered by element in the order of the structure's list, and are given only where an element's atoms differ by 0.05 e or more.", "A Bader charge is not an oxidation state: in a salt it's usually smaller, and in an alloy it also counts how the atoms share the space.", "Our own script averages the atoms' charges, and gives any maximum of the density on a bond between two like atoms of a non-metal or metalloid to those atoms.", "Electrons between the atoms, as in an electride, count as an atom's unless the density has a maximum there."], "structure": {"cell": {"a": 3.339, "c": 13.253}, "sites": [["Sc", "2g", 0, 0, 0.1211], ["Sc", "2g", 0, 0, 0.3734], ["Pd", "1c", 0.5, 0.5, 0], ["Ga", "1d", 0.5, 0.5, 0.5], ["Ga", "2h", 0.5, 0.5, 0.2467]], "relaxed_in": "r²SCAN", "starting_structure": "a calculated one from the Alexandria database"}, "values": {"mean_charges_e": {"Sc": 1.45, "Pd": -1.68, "Ga": -1.37}, "charges_of_unlike_sites_e": {"Sc1": 1.51, "Sc2": 1.38}, "mean_basin_volumes_Å3": {"Sc": 11.8, "Pd": 25.5, "Ga": 25.0}}, "ground_state": {"method": "r²SCAN", "program": "our DFT code", "energy_above_hull_meV_per_atom": 25, "magnetic_order": "none"}, "run_times": {"this_property": ["Our DFT code, r²SCAN single point with Bader charges (8 atoms, 576 k-points): 22 s on 4 vCPUs (AMD EPYC)."]}}